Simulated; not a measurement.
{"formula": "Al2O3", "space_group": "R-3c", "property": "point defect", "of": {"defect": "H on O's site"}, "method": {"name": "HSE06 supercell at one k-point, with the atoms relaxed from where r²SCAN left them after a search in PBEsol, and corrected for its size, with r²SCAN's changes of energy in a larger supercell of 190 atoms", "program": "VASP 6.6.1, with our DFT code for the band gap and the permittivities, and pydefect 0.10.1 for the correction", "known_error": "This sort of defect wasn't checked systematically, but donors' levels deeper than 0.1 eV were 0.3 eV from measured ones on average, and anion vacancies' 0.5 eV; those tests had no larger supercell and no relaxation in the hybrid. This method failed a later check on impurities of many sorts, though it would have passed without the cases in Ge. It missed 11 of 52 measured levels, and we allowed at most a fifth. With each missed one put at a band edge, it was off by 17% of the gap on average, and a guess of mid-gap by 24%. That leaves out 54 more, which it hadn't settled or hadn't been run for. Of the 33 in hosts other than Ge it missed 2, and was off by 9%, against that guess's 24%."}, "notes": ["Charges from +1 to −3 were calculated, in a supercell of 80 atoms whose images lie 9.5 Å apart. There, at one mean-value k-point, away from Γ, VASP relaxed 22 defect structures with PBEsol, and then, with r²SCAN, the best at each charge that the defect held. A relaxation stops, often at its first step in the second functional, once it is predicted to gain under 4 meV more in the first or 8 meV in the second, and that gain is counted. One that runs out of steps may have up to 50 meV left. The size correction (after Kumagai and Oba) uses a static permittivity of 9.3 to 11.3 by axis.", "The study in r²SCAN has these doubts. A charge more negative than −1 would be unusual for this defect, and isn't counted. Its last electrons may be trapped on the host's atoms beside it. Whether a charge more negative than −1 is stable isn't known, since that turns on an energy that this method can't give. The hybrid started only from its structures, so a level beside a charge of −2 isn't settled here either.", "Only the nearest neighbours are listed, so longer bonds may be left out.", "The remaining notes are on the crystal's structure and ground state.", "The gap in r²SCAN is typically 20 to 30% too narrow, by our tests."], "caution": "Some of these results are doubtful; see the notes after them.", "structure": {"cell": {"a": 4.759, "c": 12.995}, "sites": [["Al", "12c", 0, 0, 0.1481], ["O", "18e", 0.3064, 0, 0.25]], "relaxed_in": "r²SCAN", "starting_structure": "a measured one from the Crystallography Open Database"}, "values": {"host_band_gap_eV": 8.09, "stable_charges": [1, -1], "further_charges_may_be_stable": true, "transition_levels": [{"charges": "+1/-1", "above_valence_band_eV": 7.0, "below_conduction_band_eV": 1.09}]}, "ground_state": {"method": "r²SCAN", "program": "our DFT code", "energy_above_hull_meV_per_atom": 0, "magnetic_order": "none"}, "notes_on_the_results": {"notes": ["VASP then relaxed the perfect cell and five of the defect's structures in HSE06, on the same lattice. The perfect cell's atoms hardly moved. The valence-band top is the perfect cell's highest level, moved by r²SCAN's step from its k-point to the true top, and the gap of 8.1 eV is HSE06's by our DFT code.", "With r²SCAN, VASP also relaxed the states that are stable or nearly so in a larger supercell, of 190 atoms whose images lie 12.7 Å apart, and corrected them likewise. That changed their energies by −0.02 eV at +1, −0.05 eV at 0, −0.01 eV at −1, −0.04 eV at −2 and −0.09 eV at −3. HSE06 wasn't run in that cell, and its energies at those charges are given the same changes.", "As the Fermi level rises through the gap, the defect's charge seems to go from +1 to −1, then −2, then −3. (+1/−1) lies 7.00 eV above the valence-band top and 1.09 eV below the conduction-band bottom. It takes more than one electron at once, but there the charge 0 lies 0.01 eV higher, so near that a negative U isn't shown. (−1/−2) isn't settled, and came out 7.78 eV above the valence-band top and 0.32 eV below the conduction-band bottom. (−2/−3) isn't settled, and came out 7.96 eV above the valence-band top and 0.14 eV below the conduction-band bottom.", "Counting from the valence-band top, the study from r²SCAN's energies, in the same gap, has (+1/0) at 7.04 eV; (0/−1) at 7.16 eV; (−1/−2) at 7.88 eV. Not all of that study's levels are settled.", "At a charge of +1, it has 4 Al at 1.91 to 2.17 Å, where O had 4 Al at 1.86 to 1.97 Å. At a charge of −1, it has 2 Al at 1.62 to 1.77 Å, where O had 4 Al at 1.86 to 1.97 Å (of which 3 Al are now 2.50 to 3.47 Å away), and lies 1.8 Å off the site. At a charge of −2, with one unpaired electron and 75% of the atoms' spin on three Al and two O, it has 2 Al at 1.62 to 1.72 Å, where O had 4 Al at 1.86 to 1.97 Å (of which 2 Al are now 2.48 to 2.98 Å away), and lies 1.3 Å off the site, and one Al atom has moved 0.8 Å towards the defect's site. At a charge of −3, it has 2 Al at 1.69 Å, where O had 4 Al at 1.86 to 1.97 Å (of which 2 Al are now 2.32 to 2.94 Å away), and lies 1.3 Å off the site, and one Al atom has moved 1.0 Å towards the defect's site.", "The defect's own relaxation in HSE06 gained 0.00 eV at +1, 0.00 eV at 0, 0.01 eV at −1, 0.02 eV at −2 and 0.02 eV at −3.", "The following capture's numbers are only for information, and aren't settled, since one of its two states isn't counted as stable. At a charge of −1 the defect can capture a hole from the valence-band top, which frees 7.00 eV. The atoms then rearrange, by 3.8 amu^½ Å in mass-weighted distance, and give 3.07 eV to phonons, so the emission peaks at 3.93 eV. Of that relaxation, 0.49 eV is the correction for the cell's size, mostly for the ions' polarisation beyond it. The motion and its forces are only those within the cell. An atom moves by 1.5 Å or more, so that distance is too long if a like site lies nearer. By the forces that set off that motion, the phonons' mean energy is 65 meV, and so the Huang–Rhys factor is 47. That makes the band 1.05 eV wide at half its height in the cold, and 1.14 eV at 300 K. The two states' parabolas cross 1.3 eV up, which is the classical barrier to capture without light. Any error in HSE06's gap passes into these energies. This capture is at the level (0/−1), 7.00 eV above the valence-band top and 1.10 eV below the conduction-band bottom. That isn't among the levels above, since the state at a charge of 0 misses being stable by 0.01 eV where it comes nearest. In that state, with one unpaired electron and 55% of the atoms' spin on two Al and one O, it has 2 Al at 1.65 to 1.83 Å, where O had 4 Al at 1.86 to 1.97 Å (of which 2 Al are now 2.22 to 2.26 Å away), and lies 0.4 Å off the site.", "That near the conduction-band bottom, and at so high a charge, (−2/−3) may not lie in the gap at all, given the error of the correction for the cell's size.", "HSE06 often makes so wide a gap too narrow, by a few tenths of an eV or, in the widest, by over 2 eV, so levels may lie further from one edge or both than is given, and one just inside the true gap may be missed.", "The functionals r²SCAN and HSE06 agree that this defect can turn positive (a donor level) or negative (an acceptor level), but not on its charges: in r²SCAN it is stable at a charge of +1, 0 and −1; in HSE06 at +1 and −1. A level counts here however deep it is, and needn't dope the crystal. Further charges may be stable in each. No level has a value in two of them. These results aren't independent: the hybrid starts from r²SCAN's structures and spins and tries no other charge, and r²SCAN takes HSE06's band edges. The defect wasn't calculated in DD-RSH-CAM."]}, "run_times": {"this_property": ["Our DFT code, r²SCAN single point (10 atoms, 100 k-points): 6 s on 4 vCPUs (Intel Xeon).", "Our DFT code, HSE06 single point with band energies (10 atoms, 4×4×4 k-mesh, bands at 1 k-point): 9 s on 16 vCPUs (AMD EPYC).", "Our DFT code, r²SCAN single point with band energies (10 atoms, 6×6×6 k-mesh, bands at 4 k-points): 5 s on 4 vCPUs (Intel Xeon).", "Our DFT code, r²SCAN DFPT Γ-point phonons, permittivity and Born charges with their ground state (10 atoms, 100 k-points, further k-points of its own for the field's response): 9 s on 16 vCPUs (AMD EPYC).", "pydefect, finite-size charge corrections, 32 runs: 2 to 4 s each on 4 vCPUs (AMD EPYC), summing to 88 s.", "Its runs, timed or not, include those on the perfect crystal, and the semilocal search for the defect's structures."]}}